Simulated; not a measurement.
{"formula": "Ba2Sr6Mg", "space_group": "P-6m2", "property": "electric field gradients and quadrupole couplings", "method": {"name": "r²SCAN", "program": "dft", "known_error": "In our tests on 74 crystals, none a known magnet or with a U, 83 quadrupole couplings lay typically 10% from the measured ones, but small ones can be far off, and in four salts with nearly degenerate d orbitals Fe's Mössbauer splittings were mostly 1.6 to 3 times too large."}, "caution": "Some of these results are doubtful; see the notes after them.", "structure": {"cell": {"a": 4.331, "c": 30.735}, "sites": [["Ba", "2g", 0, 0, 0.317], ["Sr", "2g", 0, 0, 0.0857], ["Sr", "2h", "1/3", "2/3", 0.1996], ["Sr", "2h", "1/3", "2/3", 0.434], ["Mg", "1c", "1/3", "2/3", 0]], "relaxed_in": "r²SCAN", "starting_structure": "a calculated one from the Alexandria database"}, "values": {"sites": null}, "ground_state": {"method": "r²SCAN", "program": "dft", "energy_above_hull_meV_per_atom": 72, "magnetic_order": "ferromagnetic"}, "notes_on_the_results": {"notes": ["The run for the nuclei lost most of the crystal's weak moments, so its values aren't those of the magnetic state.", "The gradients are for atoms at rest. Vzz is the tensor's principal value of largest size, in 10²¹ V/m², and η its asymmetry. C_Q is the size of eQVzz/h, for ²⁵Mg, which has spin 5/2 and Q = +199 mb (Stone, IAEA, INDC(NDS)-0833, 2021). A site's number counts its element's sites in the structure's order. None is given as a value, since a gradient at Mg didn't settle.", "The gradient at Mg didn't settle, since its Vzz of about −0.81 changes by 0.30 on a coarser mesh of k-points.", "Vzz at other sites: Ba −5.85, Sr1 +0.51 to +0.53, Sr2 −0.78 to −0.76, Sr3 +1.12 to +1.18. Vzz at Ba, Sr2 and Sr3 is unsure, since it changes much with the k-points.", "At another element's site that isn't called unsure, a coarser mesh of k-points may change the gradient by up to a quarter, or by 0.04 × 10²¹ V/m² where it is small.", "The remaining notes are on the crystal's structure and ground state.", "DFT often gives a metal weak moments that the real one lacks, so this one's may not be real.", "In its magnetic order, a distortion shifts atoms by up to 0.02 Å, which is averaged out in the structure that is given."]}, "run_times": {"this_property": ["r²SCAN single point with electric field gradients, 2 runs (9 atoms, spin-polarised): 14 min (900 k-points) and 26 min (450 k-points) on 16 vCPUs (Intel Xeon)."]}}